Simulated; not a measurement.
{"what": "Decomposition of CH2CHCHO in the gas", "formula": "C3H4O", "about": "The first step by which one uncharged molecule falls into two, in the gas, which competes with atomic layer deposition. Routes of several steps, chains of radicals, reactions between molecules and those on surfaces weren't searched, and any of them can be far faster. The molecule is a precursor, a co-reactant or a possible by-product of a cycle that deposits a conductor, and may never have been made. Formulas show which atoms are joined, and no multiple bonds.", "method": {"program": "The DFT code, in Gaussian basis sets, with all electrons and scalar relativity (X2C), but for the values that are marked as in plane waves.", "search": "The learned potential OrbMol-v2 searched each species' shapes, conformers and spins. It also ranked the breaking of every bond outside a ring, and the usual eliminations, in which an atom or group moves through a ring of up to six to another that then leaves. It sought the saddles of up to six with low products. DFT followed the loss of each ligand from a metal, and what the potential found likeliest of the rest. Retro-ene steps, those that break two bonds of a ring, and most within one alkyl group weren't searched.", "structures": "The lowest few forms of each low spin, and the saddles, were relaxed in PBE0-D3(BJ), which also gave the harmonic vibrations. That used x2c-TZVPPall on C and H, and the energies' basis on other atoms.", "energies": "Single points on those structures, each with a search for lower electronic states, in x2c-TZVPPall (quadruple zeta from K on) with added diffuse functions, and with no counterpoise correction. Open shells are unrestricted, and so is a singlet where that lowers it. Each species has the spin that is lowest in ωB97M-V, which is the main method, and a saddle has the molecule's. ωB97M(2) is a double hybrid, which can fail badly for a partly filled d shell.", "CCSD(T)": "On restricted Hartree–Fock orbitals, in x2c-TZVPPall, plus MP2's change on going to x2c-QZVPPall with added diffuse functions. Hf to Hg instead have cc-pwCVTZ-PP and cc-pwCVQZ-PP, with core potentials. The valence is correlated, with any shells just under it. It isn't extrapolated to a complete basis.", "plane_waves": "Four functionals that are used on metals' surfaces are shown for comparison, and enter no rate. They are PAW single points on the same structures and spins, with 10 Å or more between periodic images, and cutoffs centred on 510 or 570 eV. RPBE has no dispersion, and optB88-vdW is close kin to rev-vdW-DF2, so their agreement shows little.", "thermal_terms": "An ideal gas of rigid rotors with unscaled harmonic vibrations, in one conformer. The entropy of modes under about 100 cm⁻¹ is damped by Grimme's formula. All the methods share these terms, and the spin–orbit shift.", "charges_and_bond_orders": "Intrinsic charges come from the DFT code's own form of intrinsic atomic orbitals, and bond orders are Wiberg–Mayer indices in similar orbitals.", "rates": "A channel with a saddle has transition-state theory's rate, with no tunnelling. One without is a rough ceiling, as no path was calculated: the equilibrium constant, times the rate at which its products would rejoin at every collision of hard spheres 5 Å across. That ceiling and kT/h cap every channel. A barrier to rejoining, a change of spin or the need to line up can make the real rate lower by powers of ten. Each is then slowed to 100 Pa of N2 by Lindemann and Hinshelwood's formula, with strong collisions and harmonic states. They're forward rates alone, and an error of 10 kJ/mol changes one 8-fold at 300 °C. The shared entropies' error can be tenfold too, and isn't in the spread."}, "check_against_measurements": "On 36 measured main-group bond enthalpies (nearly all to H, halogens or alkyls, and none of them to Ga or In), ωB97M-V is off by a mean of 10 kJ/mol (3.1%), and passes the marks that were set beforehand. Against 5 measured rates of silanes' and aluminium alkyls' eliminations at high pressure, the rates were off by a mean factor of 18.1 in ωB97M-V, 19.8 in PBE0-D3(BJ) and 86.0 in r²SCAN-D4. As free-energy barriers, in ωB97M-V, 8 differences between them of over 0.2 eV (0.68 on average) were 29% off, and 100% had the right sign. So ωB97M-V missed our pass mark (tenfold, with differences under 50% off and 85% right in sign). No transition metal's rate was checked, nor the slowing at low pressure.", "searched": {"starts_of_the_molecule": 32, "channels_ranked_by_the_learned_potential": 6, "saddles_sought": 0, "saddles_that_it_found": 0}, "doubts": ["A molecule with a ring or a multiple bond often falls apart fastest by a shift of hydrogen, a retro-ene step or its ring's opening, which the total lacks."], "channels": [{"reaction": "CH2CHCHO → CH2CHCO + H", "how": "a covalent bond breaks", "products_less_the_molecule": {"enthalpy_at_298_K_kJ_per_mol": {"ωB97M-V": 368.1, "PBE0-D3(BJ)": 349.8, "r²SCAN-D4": 341.5, "ωB97M(2)": 374.4, "CCSD(T)": 380.6}, "agreement": "They agree on its sign, and span 39 kJ/mol, or 11% of ωB97M-V's.", "the_same_in_plane_waves": {"rev-vdW-DF2": 358.2, "r²SCAN+rVV10": 342.3, "optB88-vdW": 356.6, "RPBE": 334.5}, "PBE0-D3(BJ)_entropy_at_298_K_and_1_bar_J_per_mol_K": 122}, "ceiling_on_the_forward_rate_at_300_°C": {"log10_per_s_in_100_Pa_of_N2": {"ωB97M-V": -16.5, "PBE0-D3(BJ)": -14.9, "r²SCAN-D4": -14.1, "ωB97M(2)": -17.0, "CCSD(T)": -17.6}, "in_ωB97M-V": {"at_high_pressure": {"log10_per_s": -16.4, "Arrhenius_energy_kJ_per_mol": 372, "log10_of_the_prefactor_per_s": 17.5}, "log10_of_the_share_of_10_Pa_of_this_reactant_that_this_step_alone_would_split_at_equilibrium": -11.5}}}, {"reaction": "CH2CHCHO → CH2CH + HCO", "how": "a covalent bond breaks", "products_less_the_molecule": {"enthalpy_at_298_K_kJ_per_mol": {"ωB97M-V": 403.6, "PBE0-D3(BJ)": 401.6, "r²SCAN-D4": 382.7, "ωB97M(2)": 406.9, "CCSD(T)": 400.4}, "agreement": "They agree on its sign, and span 24 kJ/mol, or 6% of ωB97M-V's.", "the_same_in_plane_waves": {"rev-vdW-DF2": 396.5, "r²SCAN+rVV10": 384.2, "optB88-vdW": 390.1, "RPBE": 368.2}, "PBE0-D3(BJ)_entropy_at_298_K_and_1_bar_J_per_mol_K": 180}, "ceiling_on_the_forward_rate_at_300_°C": {"log10_per_s_in_100_Pa_of_N2": {"ωB97M-V": -18.3, "PBE0-D3(BJ)": -18.2, "r²SCAN-D4": -16.7, "ωB97M(2)": -18.6, "CCSD(T)": -18.1}, "in_ωB97M-V": {"at_high_pressure": {"log10_per_s": -17.4, "Arrhenius_energy_kJ_per_mol": 403, "log10_of_the_prefactor_per_s": 19.4}, "log10_of_the_share_of_10_Pa_of_this_reactant_that_this_step_alone_would_split_at_equilibrium": -11.7}}}], "these_channels_together": {"conditions": "10 Pa of the vapour in 100 Pa of N2. In ωB97M-V at 300 °C the fastest is CH2CHCHO → CH2CHCO + H, which has only a ceiling. It's for single molecules, with no oligomer counted.", "fastest_of_them_at_300_°C": "the same in every method", "log10_of_the_ceiling_on_the_forward_rate_per_s": {"100 °C": {"ωB97M-V": -34.5, "PBE0-D3(BJ)": -32.0, "r²SCAN-D4": -30.8, "ωB97M(2)": -35.4, "CCSD(T)": -36.2}, "200 °C": {"ωB97M-V": -23.6, "PBE0-D3(BJ)": -21.6, "r²SCAN-D4": -20.7, "ωB97M(2)": -24.3, "CCSD(T)": -24.9}, "300 °C": {"ωB97M-V": -16.5, "PBE0-D3(BJ)": -14.9, "r²SCAN-D4": -14.1, "ωB97M(2)": -17.0, "CCSD(T)": -17.5}, "400 °C": {"ωB97M-V": -11.5, "PBE0-D3(BJ)": -10.2, "r²SCAN-D4": -9.6, "ωB97M(2)": -12.0, "CCSD(T)": -12.3}}, "spread_across_methods_in_powers_of_ten": {"100 °C": 5.4, "200 °C": 4.2, "300 °C": 3.4, "400 °C": 2.7}, "°C_at_which_the_ceiling_on_the_forward_rate_reaches_0.01_per_s": {"ωB97M-V": 770, "PBE0-D3(BJ)": 725, "r²SCAN-D4": 705, "ωB97M(2)": 780, "CCSD(T)": 795}, "°C_at_which_CH2CHCHO → CH2CHCO + H_alone_would_split_1%_of_10_Pa_of_its_reactant_at_equilibrium": {"ωB97M-V": "over 800", "PBE0-D3(BJ)": "over 800", "r²SCAN-D4": "over 800", "ωB97M(2)": "over 800", "CCSD(T)": "over 800"}}, "species": [{"species": "CH2CHCHO", "spin_in_ωB97M-V": "singlet", "in_PBE0-D3(BJ)": {"bond_lengths_Å": {"C–H": [1.08, 1.09, 1.11], "C–C": [1.33, 1.47], "C–O": [1.2]}, "dipole_moment_D": 3.36, "highest_filled_level_eV": -7.61, "orbital_gap_eV": 5.67, "zero_point_energy_kJ_per_mol": 161.5, "entropy_at_298_K_J_per_mol_K": 278, "atoms_Å": "C 0.000 0.000 0.000; H -0.617 0.411 0.789; H -0.480 -0.673 -0.703; C 1.290 0.295 -0.120; H 1.804 0.962 0.563; C 2.088 -0.286 -1.205; H 1.524 -0.964 -1.881; O 3.259 -0.069 -1.381"}}, {"species": "CH2CHCO", "spin_in_ωB97M-V": "doublet", "in_PBE0-D3(BJ)": {"bond_lengths_Å": {"C–H": [1.08, 1.09], "C–C": [1.33, 1.4], "C–O": [1.16]}, "atoms_Å": "C 0.000 0.000 0.000; H 0.009 -0.226 1.054; H 0.341 0.969 -0.331; C -0.454 -0.970 -0.908; H -0.795 -1.942 -0.563; C -0.521 -0.832 -2.233; O -0.584 -0.725 -3.385"}}, {"species": "H", "spin_in_ωB97M-V": "doublet"}, {"species": "CH2CH", "spin_in_ωB97M-V": "doublet", "in_PBE0-D3(BJ)": {"bond_lengths_Å": {"C–H": [1.08, 1.09], "C–C": [1.3]}, "atoms_Å": "C 0.000 0.000 0.000; H -0.295 -0.406 0.955; C 0.693 -0.365 -1.039; H 0.829 0.285 -1.900; H 1.172 -1.344 -1.094"}}, {"species": "HCO", "spin_in_ωB97M-V": "doublet", "in_PBE0-D3(BJ)": {"bond_lengths_Å": {"C–H": [1.12], "C–O": [1.17]}, "atoms_Å": "C 0.000 0.000 0.000; H 0.622 0.402 -0.844; O -0.229 -1.132 0.178"}}], "relaxed_again_in_plane_waves": {"method": "From the same search, relaxed in rev-vdW-DF2 with the spin held, and with vibrations by finite differences. Its entropy is harmonic, at 1 bar, with softer modes raised to 50 cm⁻¹.", "species": [{"species": "CH2CHCHO", "in_rev-vdW-DF2": {"spin": "singlet", "entropy_at_298_K_J_per_mol_K": 280, "wavenumbers_cm⁻¹_(imaginary_as_negative)": "162 316 560 591 899 958 984 1000 1141 1261 1342 1409 1625 1705 2761 3047 3081 3140"}}]}, "run_times": ["search over shapes, conformers and spins, with the learned potential OrbMol-v2, 4 runs (3 to 8 atoms): 11 to 32 s each on 4 vCPUs (AMD EPYC, Intel Xeon).", "rev-vdW-DF2 relaxations and vibrations in plane waves, in the DFT code (8 atoms): 384 s on 8 vCPUs (AMD EPYC).", "single points in four functionals in plane waves, in the DFT code, 6 runs (1 to 8 atoms): 54 to 128 s each on 8 vCPUs (AMD EPYC).", "PBE0-D3(BJ) relaxations and vibrations, in the DFT code, 5 runs (1 to 8 atoms): 3 to 57 s each on 4 vCPUs (AMD EPYC).", "single points in four functionals, with PBE0's charges and bond orders, in the DFT code, 5 runs (1 to 8 atoms): 4 to 28 s each on 4 vCPUs (AMD EPYC).", "survey of the ways to fall apart, with the learned potential OrbMol-v2 (8 atoms): 35 s on 4 vCPUs (Intel Xeon).", "CCSD(T) in a triple-zeta basis, and MP2 in a quadruple-zeta one, in the DFT code, 2 runs (7 to 8 atoms): 11 to 29 s each on 8 vCPUs (AMD EPYC).", "CCSD(T) in a triple-zeta basis, and MP2 in a quadruple-zeta one, in the DFT code, 3 runs (1 to 5 atoms): 2 to 9 s each on 4 vCPUs (AMD EPYC)."]}